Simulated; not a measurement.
{"formula": "BaF3", "space_group": "Pmmn", "property": "surface energy and band edges", "of": {"face": "(0 1 0)", "termination": "F, with BaF at 1.33 Å beneath it as cut"}, "method": {"name": "r²SCAN on a slab, with HSE06 for the band edges that are marked so", "program": "dft", "known_error": "Magnets with a gap are untested, and on ten faces of other crystals ionisation energies were on average 0.8 eV too low in r²SCAN and 0.4 eV off in HSE06, and up to 1.7 and 1.1 too low."}, "notes": ["The slab was started in the crystal's magnetic order, and no other was tried at the face.", "The band edges are the crystal's own, and leave out the face's states in the gap.", "The moments are sizes, for each element's outermost atoms, however deep those lie. Each is within a sphere whose radius is about 0.4 of its atom's shortest bond, so a change in that bond at the face changes the value by that alone.", "The cut isn't flat, but goes round some atoms.", "The slab's atoms weren't shaken in DFT, so any distortion that orders the orbitals at the face may have been missed. In our tests with a U on six faces whose ions have a choice of orbitals, shaking lowered two surface energies, by 12 and 23%.", "The slab is bare and stoichiometric. A learned potential (PET-OMat) chose its cut and starting positions, from which r²SCAN relaxed it, with its middle held. A reconstruction may have been missed.", "The remaining notes are on the crystal's structure and ground state.", "Where the moments lie on non-metals, the gap in r²SCAN can be far narrower than a hybrid functional's.", "r²SCAN can choose the wrong magnetic order, or give one to a crystal that really has none."], "caution": "Some of these results are doubtful; see the notes after them.", "structure": {"origin_choice": 2, "cell": {"a": 4.476, "b": 4.6, "c": 6.48}, "sites": [["Ba", "2a", 0.25, 0.25, 0.219], ["F", "2b", 0.25, 0.75, 0.0276], ["F", "4e", 0.25, 0.0398, 0.6299]], "relaxed_in": "r²SCAN", "starting_structure": "a calculated one from the Alexandria database", "slab": {"atoms": 80, "thickness_A": 23.0, "surface_cell": {"a": 6.48, "b": 8.95, "gamma": 90.0}}}, "values": {"surface_energy_J_per_m2": 0.41, "ionisation_energy_eV": 8.14, "electron_affinity_eV": 6.25, "ionisation_energy_hse06_eV": 9.28, "electron_affinity_hse06_eV": 5.52, "gap_at_face_eV": 1.48, "empty_surface_states_below_conduction_bottom_eV": 0.4, "tensile_surface_stress_averaged_over_directions_N_per_m": 0.4, "outer_atoms_move_out_from_slab_middle_A": {"F": -0.02}, "moment_within_spheres_of_topmost_atoms_μB": {"F": 0.5}, "their_moment_within_spheres_in_the_crystal_μB": {"F": 0.46}}, "ground_state": {"method": "r²SCAN", "program": "dft", "energy_above_hull_meV_per_atom": 13, "magnetic_order": "antiferromagnetic"}, "notes_on_the_results": {"notes": ["Relaxing forms new F–F bonds of 1.97 Å in place of severed ones.", "Relaxed in a learned potential, the crystal itself gains a little by distorting, which may have lowered this surface energy by up to 0.02 J/m².", "The surface stress isn't converged with thickness: a thinner slab gives 0.6 N/m.", "The cut breaks 13.8 Ba–F (2.61 to 2.83 Å) bonds per nm², besides 6.9 F–F (1.93 Å) contacts, for the two new faces together."]}, "run_times": {"this_property": ["The learned potential PET-OMat, first guess at the structure, which DFT may not use (16 atoms): 9 s on 4 vCPUs (AMD EPYC).", "The learned potential PET-OMat, screening and relaxations of candidate slabs, 3 runs (at most 96 atoms): from 84 s (1 face) to 8.4 min (13 faces) on 16 vCPUs, summing to 13 min.", "r²SCAN relaxation in a fixed cell, 5 runs (spin-polarised, cell with vacuum): from 9 s (32 atoms, 9 k-points, 4 steps) to 2.6 min (64 atoms, 4 k-points, 13 steps) on 16 vCPUs, summing to 5.3 min.", "r²SCAN single point, 8 runs (spin-polarised): from 4 s (16 atoms, 72 k-points) to 2.2 min (80 atoms, 12 k-points, cell with vacuum) on 16 vCPUs, summing to 5.8 min.", "r²SCAN single point, 2 runs (spin-polarised): 37 s (32 atoms, 4 k-points, cell with vacuum) and 42 s (16 atoms, 60 k-points) on 4 vCPUs (Intel Xeon).", "r²SCAN single point with band energies, 2 runs (bands at 20 k-points, spin-polarised, cell with vacuum): 31 s (48 atoms, 16 k-points) and 3.3 min (80 atoms, 12 k-points) on 16 vCPUs.", "r²SCAN single point with band energies (16 atoms, 36 k-points, bands at 1 k-point, spin-polarised): 22 s on 4 vCPUs (Intel Xeon).", "HSE06 single point with band energies (16 atoms, 36 k-points, bands at 4 k-points, spin-polarised): 16 s on 16 vCPUs (AMD EPYC).", "HSE06 single point, 2 runs (4 k-points, spin-polarised, cell with vacuum): 55 s (32 atoms) and 2.8 min (48 atoms) on 16 vCPUs (Intel Xeon).", "Together these used 8.6 vCPU-hours.", "These runs were for 3 cuts of its faces together."]}}